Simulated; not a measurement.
{"formula": "KBa2V2F11", "space_group": "C2/m", "property": "electric field gradients and quadrupole couplings", "method": {"name": "r²SCAN+U (U = 1 eV on V)", "program": "dft", "known_error": "In our tests on 74 crystals, none a known magnet or with a U, 83 quadrupole couplings lay typically 10% from the measured ones, but small ones can be far off, and in four salts with nearly degenerate d orbitals Fe's Mössbauer splittings were mostly 1.6 to 3 times too large."}, "notes": ["The gradients are for atoms at rest. Vzz is the tensor's principal value of largest size. A coupling is the size of eQVzz/h, for the isotope's tabulated quadrupole moment Q (Stone, IAEA, INDC(NDS)-0833, 2021). A site's number counts its element's sites in the structure's order.", "The gradients are those of the magnetic state, whose order, uneven filling of the orbitals or slight distortion can give a site a gradient or an asymmetry that the structure's symmetry forbids. Where it makes a site's atoms differ, the largest is given. An NQR line leaves out the hyperfine field of that order, which would split it.", "The remaining notes are on the crystal's structure and ground state.", "In our tests on five chlorides and bromides, the gap in r²SCAN with a U was up to 1.5 eV too narrow. We have tested no fluoride, whose gap may be several eV too narrow.", "r²SCAN+U can choose the wrong magnetic order, or give one to a crystal that really has none.", "With a U, an order of the d orbitals can distort a crystal far more than it really does."], "caution": "The crystal's structure or ground state is in some doubt; see the notes after the results.", "structure": {"cell": {"a": 16.687, "b": 5.813, "c": 5.842, "beta": 108.68}, "sites": [["K", "2a", 0, 0, 0], ["Ba", "4i", 0.2503, 0, 0.7537], ["V", "4i", 0.3779, 0, 0.3672], ["F", "2d", 0, 0.5, 0.5], ["F", "4i", 0.2524, 0, 0.2348], ["F", "8j", 0.1265, 0.2661, 0.8674], ["F", "8j", 0.135, 0.2684, 0.4118]], "relaxed_in": "r²SCAN+U (U = 1 eV on V)", "starting_structure": "a calculated one, made by putting other elements into a structure from the Materials Project or the Crystallography Open Database and relaxing it with the learned potential PET-OMat"}, "values": {"sites": {"K": {"Vzz_1e21_V_per_m2": -1.5, "asymmetry": 0.2, "isotope": "39K", "quadrupole_coupling_size_MHz": 2.18, "highest_NQR_line_MHz": 1.1}, "Ba": {"Vzz_1e21_V_per_m2": -2.46, "asymmetry": 0.17, "isotope": "137Ba", "quadrupole_coupling_size_MHz": 14.0, "highest_NQR_line_MHz": 7.05}, "V": {"Vzz_1e21_V_per_m2": -10.2, "asymmetry": 0.01, "Vzz_axis": "towards a neighbouring F", "isotope": "51V", "quadrupole_coupling_size_MHz": 12.8, "highest_NQR_line_MHz": 2.74}, "F1": {"Vzz_1e21_V_per_m2": 10.4, "asymmetry": 0.0}, "F2": {"Vzz_1e21_V_per_m2": 3.27, "asymmetry": 0.05}, "F3": {"Vzz_1e21_V_per_m2": 4.31, "asymmetry": 0.63}, "F4": {"Vzz_1e21_V_per_m2": 4.23, "asymmetry": 0.64}}}, "ground_state": {"method": "r²SCAN+U", "program": "dft", "energy_above_hull_meV_per_atom": 34, "magnetic_order": "antiferromagnetic"}, "notes_on_the_results": {"notes": ["By Löwdin's projections, V's d orbitals hold 3.12 electrons, and dxy + dx²−y² − (dxz + dyz)/2 − dz² is −0.77, with z along the axis of Vzz. These counts move charge from anions to cations, so they compare only between sites with like neighbours, and to about 0.03 electron. A positive imbalance makes Vzz more positive, but uneven p orbitals, which aren't counted, often outweigh it.", "The remaining notes are on the crystal's structure and ground state.", "The crystal's relaxation began in space group I4/mmm with 16 atoms in the primitive cell, and didn't keep that symmetry.", "The electrons with a U may settle in several states, and this is the lowest that a search found in this cell."]}, "run_times": {"this_property": ["r²SCAN+U single point with electric field gradients (16 atoms, 147 k-points, spin-polarised): 58 s on 16 vCPUs (Intel Xeon).", "r²SCAN+U single point (16 atoms, 147 k-points, spin-polarised): 60 s on 16 vCPUs (Intel Xeon).", "Together these used 31 vCPU-minutes."]}}